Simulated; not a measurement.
{"formula": "Ca6Tl5Sn", "space_group": "Cmmm", "property": "relaxed structure and formation energy", "method": {"name": "r²SCAN", "program": "our DFT code", "known_error": "On alloys and other crystals with few anions or none in our tests, it missed measured formation enthalpies by 0.05 eV per atom and volumes by 1.5% on average. Its competing phases and elements may have used any of our builds. Put on one zero, their energies agreed within 0.13 meV per atom in nine of ten, but about one magnetic run in fifty ended in another state."}, "notes": ["A learned potential took the relaxation's first steps, and DFT finished it. No distortion of lower symmetry was looked for, except any that an order of spins or orbitals brings, so the crystal may be unstable against one.", "The values with spin–orbit coupling rest on a further run, with no atom moved. All the others leave it out. In our tests on six compounds, our DFT code and VASP differed by 0.01 eV per atom on average in the coupling's effect on the formation energy.", "The hull is built from a list of measured and predicted phases of these elements, in the same method. Most of those were relaxed by a learned potential and then loosely by DFT, which in a few left the potential's cell as it was.", "Without spin–orbit coupling, which lowers free atoms of Tl, Pb, Bi and Po, the cohesive energy is too high.", "The states at the Fermi level are averaged over about 0.1 eV.", "A label such as Ca1 counts that element's sites, in the structure's order.", "The formation energy is relative to fcc Ca, hcp Tl and grey Sn.", "Our list of phases has no other structure of this formula, so none was compared.", "r²SCAN puts grey tin, the reference for Sn, about 0.1 eV per atom too far below white tin, the metal (against the real difference in Mehl et al., arXiv:2010.07168). So a metal's formation energy can be about 0.1 eV too high for each Sn atom, as our fit to measured intermetallics also finds, with a wide scatter. That changes its energy above the hull only where elemental Sn is a competing phase."], "values": {"formation_energy_eV_per_atom": -0.557, "energy_above_hull_meV_per_atom": 9, "cohesive_energy_eV_per_atom": 2.74, "band_gap_eV": 0.0, "states_at_fermi_level_per_eV_per_atom": 0.46, "unenhanced_sommerfeld_coefficient_mJ_per_K2_per_mol_of_atoms": 1.08, "density_g_per_cm3": 6.66, "volume_Å3_per_atom": 28.69, "magnetic_order": "none", "formation_energy_with_spin_orbit_eV_per_atom": -0.599, "band_gap_with_spin_orbit_eV": 0.0, "states_at_fermi_level_with_spin_orbit_per_eV_per_atom": 0.47, "dimensions_of_bonding": 3, "is_polar": false, "nearest_neighbours_Å": {"Ca–Tl": 3.29, "Ca–Sn": 3.32}, "neighbours": {"Ca1": "2 Sn at 3.32 Å, 6 Tl (4 at 3.36 and 2 at 3.40 Å) and 6 Ca (1 at 3.77, 4 at 3.85 and 1 at 3.89 Å)", "Ca2": "7 Tl at 3.29 to 3.36 Å, 1 Sn at 3.32 Å and 6 Ca at 3.83 to 3.91 Å", "Tl1": "8 Ca (4 at 3.32 and 4 at 3.36 Å)", "Tl2": "8 Ca (4 at 3.34 and 4 at 3.36 Å)", "Tl3": "8 Ca (2 at 3.29, 4 at 3.34 and 2 at 3.40 Å) and 4 Tl (2 at 3.74 and 2 at 3.83 Å)", "Sn": "8 Ca at 3.32 Å [cube]"}, "shortest_distances_of_other_pairs_Å": {"Tl–Sn": 3.83}, "lowest_mixture_of_other_formulas": [{"formula": "CaTl", "space_group": "Pm-3m", "share_of_atoms": 0.833, "formation_energy_eV_per_atom": -0.528, "structure_is_from": "the Materials Project"}, {"formula": "CaSn", "space_group": "Cmcm", "share_of_atoms": 0.167, "formation_energy_eV_per_atom": -0.75, "structure_is_from": "the Materials Project"}], "energy_above_that_mixture_meV_per_atom": 9}, "structure": {"cell": {"a": 5.467, "b": 16.433, "c": 7.664}, "sites": [["Ca", "4k", 0, 0, 0.2541], ["Ca", "8n", 0, 0.3352, 0.2497], ["Tl", "2b", 0.5, 0, 0], ["Tl", "4i", 0, 0.167, 0], ["Tl", "4j", 0, 0.1725, 0.5], ["Sn", "2c", 0.5, 0, 0.5]], "relaxed_in": "r²SCAN", "before_relaxation": {"source": "a calculated one from the Alexandria database", "space_group": "Cmmm", "cell": {"a": 5.478, "b": 16.492, "c": 7.784}, "sites": [["Ca", "4k", 0, 0, 0.2546], ["Ca", "8n", 0, 0.3352, 0.2498], ["Tl", "2b", 0.5, 0, 0], ["Tl", "4i", 0, 0.1673, 0], ["Tl", "4j", 0, 0.1716, 0.5], ["Sn", "2c", 0.5, 0, 0.5]]}}, "notes_on_the_results": {"notes": ["The relaxed crystal is itself among the listed phases, one from Alexandria.", "No moments survive from a start with parallel spins."]}, "run_times": {"relaxation_and_ground_state": ["The learned potential PET-MAD, first guess at the structure, which DFT may not use (12 atoms): 19 s on 4 vCPUs (AMD EPYC).", "Our DFT code, r²SCAN single point, 2 runs (12 atoms): 11 s (120 k-points, light settings) and 21 s (24 k-points, spin-polarised) on 4 vCPUs (Intel Xeon).", "Our DFT code, r²SCAN single point, 2 runs (12 atoms): 15 s (270 k-points) and 16 s (120 k-points, spin-polarised, light settings) on 16 vCPUs (Intel Xeon).", "Our DFT code, r²SCAN relaxation, 2 runs (12 atoms, 5 steps): 19 s (144 k-points) and 30 s (270 k-points) on 16 vCPUs (Intel Xeon).", "Our DFT code, r²SCAN single point with band energies (12 atoms, 144 k-points, bands at 116 k-points): 17 s on 16 vCPUs (Intel Xeon).", "Our DFT code, r²SCAN single point with density of states (12 atoms, 72 k-points, 576-point k-mesh for the density of states): 25 s on 16 vCPUs (Intel Xeon).", "Our DFT code, r²SCAN+SOC single point with density of states (12 atoms, 72 k-points, 576-point k-mesh for the density of states): 93 s on 16 vCPUs (Intel Xeon).", "Together these used 61 vCPU-minutes."]}}